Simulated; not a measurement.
{"formula": "TaNb3V4O20", "space_group": "Pm", "property": "refractive index and optical absorption", "method": {"name": "r²SCAN by independent particles, moved to HSE06's gap, without excitons, local fields, phonons or spin–orbit coupling", "program": "dft", "known_error": "In our tests on 54 crystals with direct gaps over 1.2 eV, it missed the refractive index measured below the gap by 3% on average, while Abbe numbers were about a quarter too high, and absorption near the edge was often only half the measured."}, "notes": ["The onsets share the error of HSE06's gap. In our tests on 25 oxides of early transition metals to which it gave 2 to 4 eV, HSE06 missed the measured gap, mostly an edge of absorption, by 0.4 eV on average, and was usually too wide.", "The remaining notes are on the crystal's structure and ground state.", "In our tests on thirteen oxides of pentavalent V, the gap in r²SCAN was from 13% narrower than the measured one to 30% wider, and more often wider."], "structure": {"cell": {"a": 6.979, "b": 5.555, "c": 11.901, "beta": 90.07}, "sites": [["Ta", "1a", -0.0009, 0, 0.0021], ["Nb", "1a", 0.1835, 0, 0.5017], ["Nb", "1b", 0.4964, 0.5, 0.384], ["Nb", "1b", 0.6854, 0.5, 0.8844], ["V", "1a", 0.3687, 0, 0.7888], ["V", "1a", 0.8095, 0, 0.2883], ["V", "1b", 0.3103, 0.5, 0.0967], ["V", "1b", 0.869, 0.5, 0.5969], ["O", "1a", 0.0158, 0, 0.3663], ["O", "1a", 0.1601, 0, 0.8655], ["O", "1a", 0.3123, 0, 0.6467], ["O", "1a", 0.8681, 0, 0.1472], ["O", "1b", 0.3666, 0.5, 0.2377], ["O", "1b", 0.5166, 0.5, 0.0204], ["O", "1b", 0.6618, 0.5, 0.5191], ["O", "1b", 0.8104, 0.5, 0.7382], ["O", "2c", 0.1817, 0.2502, 0.0658], ["O", "2c", 0.339, 0.2501, 0.4422], ["O", "2c", 0.4958, 0.2486, 0.8198], ["O", "2c", 0.6811, 0.2489, 0.3185], ["O", "2c", 0.839, 0.2501, 0.943], ["O", "2c", 0.997, 0.2513, 0.5667]], "relaxed_in": "r²SCAN", "starting_structure": "a calculated one from the Materials Project"}, "values": {"refractive_index_at_long_wavelengths": 2.1, "electronic_permittivity": 4.4, "refractive_index_at_589_nm": 2.2, "refractive_index_at_589_nm_by_polarisation": {"at 16° from a": 2.19, "at 16° from c": 2.2, "along b": 2.21}, "birefringence_at_long_wavelengths": 0.024, "birefringence_at_589_nm": 0.024, "abbe_number": 14, "onset_of_direct_absorption_at_1_per_μm_eV": 3.72, "onset_above_band_gap_eV": 0.39, "onset_of_direct_absorption_at_10_per_μm_eV": 4.04, "direct_absorption_at_589_nm_per_μm": 0, "efficiency_of_an_ideal_solar_cell_0.5_μm_thick_by_direct_absorption_percent": 0.8}, "ground_state": {"method": "r²SCAN", "program": "dft", "energy_above_hull_meV_per_atom": 0, "magnetic_order": "none"}, "notes_on_the_results": {"notes": ["Every transition is moved up by 0.95 eV, which makes the least direct gap 3.37 eV, as in HSE06. The band gap in HSE06 is 3.33 eV, and without phonons nothing is absorbed between the two.", "The transition across r²SCAN's least direct gap, at Γ, is weak: its Kane energy 2|p|²/m is 0.09 eV, as a mean over polarisations. Several states lie at each end, and the Kane energy is summed over those at one end. The first transition at that point whose mean Kane energy is 1 eV or more lies 0.64 eV higher.", "Direct absorption that is under 1 per μm, but can still matter in a thick piece, begins at the least direct gap of 3.37 eV.", "Some polarisation reaches 1 per μm at 3.52 eV, and at 3.77 eV all of them do, a spread of 0.25 eV. The first polarisation lies nearly perpendicular to the ab plane and the last along b, 90° apart.", "Up to 10 eV, the mean ε₂, smoothed by 0.1 eV, has peaks of 7.7 at 5.5 eV and 3.8 at 8.6 eV."]}, "run_times": {"this_property": ["HSE06 single point with band energies (28 atoms, 24 k-points, bands at 5 k-points): 52 s on 16 vCPUs (AMD EPYC).", "r²SCAN single point with independent-particle optics (28 atoms, 40 k-points, 246 bands, k·p interpolation between the k-points): 2.0 min on 4 vCPUs (AMD EPYC).", "r²SCAN single point with independent-particle optics (28 atoms, 40 k-points, 1 k-point for the optics, 82 empty bands): 35 s on 16 vCPUs (AMD EPYC).", "Together these used 31 vCPU-minutes."]}}